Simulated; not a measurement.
{"formula": "Rb3SiF7", "space_group": "P4/mbm", "property": "dielectric response", "method": {"name": "r²SCAN perturbation theory, at 0 K", "program": "dft", "known_error": "In our tests against measurements, in r²SCAN, electronic permittivities of main-group and closed-shell compounds were typically 4% too high (65 crystals), and static ones under 20 were 4% off (85, mostly measured at room temperature)."}, "notes": ["The indices and the reflectance, at normal incidence, hold well below the gap and above the vibrations, and the polarisability is by Clausius and Mossotti's relation. A single permittivity is a mean over directions, and the single index and the reflectance follow from the mean electronic permittivity. The principal indices are listed lowest first, and the birefringence is their spread.", "Tensors have x along a and y in the plane of a and b, and a Born tensor is that of the atom at its site's listed position, with a row for each direction of the field. An element's sites are numbered in the structure's order.", "The listed frequencies are harmonic, at Γ and transverse, with each degenerate set given once. Stability away from Γ wasn't calculated.", "The remaining notes are on the crystal's structure and ground state.", "The gap of a halide in r²SCAN is typically 25 to 35% too narrow, by our tests."], "structure": {"cell": {"a": 7.882, "c": 5.816}, "sites": [["Rb", "2a", 0, 0, 0], ["Rb", "4h", 0.1926, 0.6926, 0.5], ["Si", "2d", 0, 0.5, 0], ["F", "2b", 0, 0, 0.5], ["F", "4g", 0.1519, 0.6519, 0], ["F", "8k", 0.3929, 0.8929, 0.2076]], "relaxed_in": "r²SCAN", "starting_structure": "a measured one from the Crystallography Open Database"}, "values": {"static_permittivity": 6.72, "electronic_permittivity": 2.01, "ionic_permittivity": 4.72, "refractive_index": 1.42, "principal_refractive_indices": [1.414, 1.414, 1.421], "birefringence": 0.007, "reflectance_below_the_gap": 0.03, "electronic_polarisability_Å3_per_formula_unit": 10.8, "static_permittivity_tensor": [[6.98, 0, 0], [0, 6.98, 0], [0, 0, 6.22]], "electronic_permittivity_tensor": [[2.0, 0, 0], [0, 2.0, 0], [0, 0, 2.02]], "born_charges_e": [{"site": "Rb1", "mean": 1.23, "tensor": [[1.23, 0.01, 0], [-0.01, 1.23, 0], [0, 0, 1.24]]}, {"site": "Rb2", "mean": 1.24, "tensor": [[1.22, 0.01, 0], [0.01, 1.22, 0], [0, 0, 1.26]]}, {"site": "Si", "mean": 3.44, "tensor": [[3.37, 0.03, 0], [0.03, 3.37, 0], [0, 0, 3.58]]}, {"site": "F1", "mean": -1.19, "tensor": [[-1.19, 0.01, 0], [-0.01, -1.19, 0], [0, 0, -1.17]]}, {"site": "F2", "mean": -0.98, "tensor": [[-1.04, -0.22, 0], [-0.22, -1.04, 0], [0, 0, -0.87]]}, {"site": "F3", "mean": -1.0, "tensor": [[-0.94, -0.13, 0.21], [-0.13, -0.94, 0.21], [0.22, 0.22, -1.11]]}], "infrared_active_frequencies_cm-1": [54, 63, 73, 82, 103, 115, 122, 135, 152, 184, 259, 278, 472, 474, 481, 714, 718, 762], "permittivity_that_each_adds": [0.89, 0.38, 0.29, 0.21, 0.08, 0.75, 0.18, 0.78, 0.69, 0.04, 0.0, 0.0, 0.04, 0.02, 0.03, 0.21, 0.12, 0.01], "other_optical_frequencies_cm-1": [58, 61, 64, 76, 77, 78, 89, 92, 105, 105, 118, 118, 123, 256, 258, 270, 392, 393, 394, 397, 400, 479, 481, 484, 503, 653, 654, 717], "highest_polar_longitudinal_frequency_cm-1": 783}, "ground_state": {"method": "r²SCAN", "program": "dft", "energy_above_hull_meV_per_atom": 0, "magnetic_order": "none"}, "notes_on_the_results": {"notes": ["Of the 4.72 that the ions add to the mean permittivity, 0.89 comes from the vibration at 54 cm⁻¹ (kinetic energy 81% Rb and 15% F), 0.78 from that at 135 cm⁻¹ (51% Rb and 44% F) and 0.75 from that at 115 cm⁻¹ (49% Rb and 42% F). The polar vibrations' mean frequency, weighted by what each adds and taken over inverse squares, is 86 cm⁻¹.", "The lowest optical vibration's kinetic energy is 81% Rb and 15% F, and the highest one's 63% Si and 37% F.", "The structure's symmetry forbids piezoelectricity."]}, "run_times": {"this_property": ["r²SCAN DFPT Γ-point phonons, permittivity and Born charges with their ground state (22 atoms, 24 k-points, further k-points of its own for the field's response): 25 s on 16 vCPUs (AMD EPYC)."]}}